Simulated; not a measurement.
{"material": "amorphous Ta₂O₅ on monolayer MoS₂", "family": "amorphous insulators on monolayer channels", "design": {"channel": "MoS2", "host": "Ta", "guest": null, "share": 0.1, "nitrogen": 0}, "what": "one periodic stack of amorphous Ta₂O₅ and monolayer MoS₂, with two interfaces", "formula": "Mo12Ta30H8O79S24", "method": "A stack is periodic, with one perfect trigonal prismatic sheet of 12 formula units between the two faces of a film of the insulator. The film was melted and quenched alone by the learned potential PET-MAD, with every mass set to 25 u, and four hydrogens on each face, which extra anions balance (two H₂O in an oxide). Restraints kept it within 21 Å, the anions apart, and each hydrogen on an anion near its face. That potential, with D3's dispersion, laid the sheet on the film and set the stack's height. Then r²SCAN+rVV10 relaxed its atoms for up to about eight steps at Γ, and r²SCAN at one other k-point lined up the sheet and the film's middle by the potentials at their atoms. The insulator's edges are medians over 6 cells of the glass alone, which PET-MAD quenched and r²SCAN relaxed. They are from PBE0 with 1/ε∞ of exact exchange, in one snapshot of PET-MAD's zero-point and 300 K vibrations. The sheet is cut from the 2H crystal, as r²SCAN+rVV10 relaxes that. Its edges are the free sheet's in HSE06, each moved as spin–orbit coupling moves r²SCAN's. The code is our DFT code, but for the crystal, the spin–orbit shifts and the glass's ε∞, which are VASP's.", "check_against_measurements": {"summary": "This method failed its check, against 20 barriers for holes by photoemission on MoS₂ and WS₂ of one or more layers. A change of insulator was 1.31 eV off (root mean square), where 0.5 was allowed and predicting no change gives 1.28. The values were 1.0 eV off, and the worst, one each of TiO₂ and ZnO, 2.5 eV. Three changes of channel on silica were 0.95 eV off, against 0.57. Six conduction edges by internal photoemission were from 0.4 eV too low to 1.4 eV too high. These figures are from before hydrogen was tethered to the anions in the melt. The channel's gap, which the barrier for electrons subtracts, is unchecked, as are the density, the permittivity and the bonds.", "properties": {}}, "caveats": ["The barriers rest on the dipoles of the film's faces, which the potential and the assumed amount of hydrogen set, and the standard errors leave that out. The potential feels no long-range field, and nothing keeps a film unpolarised. So a stack's barriers are for the film's middle, between faces whose own can differ by 2 eV. An insulator that is grown on a sheet may meet it quite differently, and its screening of the sheet's gap isn't included.", "A stack has a gap if r²SCAN gives it over 0.3 eV at its one k-point. The others are averaged in, and the mean is unsound if they are the majority.", "By our own rule, a cell is partly crystallised if its cations' strongest Bragg peak is over half a perfect crystal's. Glassy ones have 0.15 to 0.4 of it, and some lie between.", "The hybrid's gaps of these glasses can miss those of real films by about 2 eV either way. Silica's is 9.9 eV against a measured 8.9 (Afanas'ev and Stesmans, 2000).", "The quick quench leaves defects in some films, such as molecules of water, or silicon with under four anions."], "this_stack": {"electron_barrier_ev": 0.987, "hole_barrier_ev": 2.603, "r2scan_gap_at_one_k_point_ev": 2.13}, "mean_of_all_stacks": {"electron_barrier_ev": 1.16, "hole_barrier_ev": 2.431, "percent_with_a_gap": 100.0}, "partly_crystallised": false, "strongest_bragg_peak_of_the_cations": 0.23, "closest_pair_across_without_hydrogen": {"atoms": "S–O", "angstrom": 2.94}, "hydrogens_on_no_anion": 0, "oxygens_with_two_or_more_hydrogens": 2, "quench_ps": 14.7, "structure_from_learned_potential": {"lattice_angstrom": [[11.0, 0.0, 0.0], [-5.5, 9.526, 0.0], [0.0, 0.0, 24.992]], "sites_fractional": [["Mo", 0.1807, 0.6656, 0.0626], ["S", 0.847, 0.3328, 0.0008], ["S", 0.8481, 0.3338, 0.1253], ["Mo", 0.35, 0.9997, 0.0643], ["S", 0.0138, 0.6665, 0.0009], ["S", 0.014, 0.6658, 0.1251], ["Mo", 0.1812, 0.1667, 0.0639], ["S", 0.8479, 0.833, 0.0012], ["S", 0.8463, 0.8321, 0.1252], ["Mo", 0.3471, 0.4989, 0.0626], ["S", 0.0148, 0.166, 0.0012], ["S", 0.0139, 0.1672, 0.1256], ["Mo", 0.5143, 0.833, 0.0627], ["S", 0.1801, 0.4991, 0.0002], ["S", 0.1799, 0.4984, 0.1244], ["Mo", 0.5142, 0.3323, 0.0635], ["S", 0.1844, 0.9999, 0.0033], ["S", 0.1814, 0.9997, 0.1261], ["Mo", 0.6809, 0.6653, 0.0624], ["S", 0.3473, 0.3314, 0.0011], ["S", 0.348, 0.334, 0.1257], ["Mo", 0.8476, 0.9998, 0.0633], ["S", 0.514, 0.6662, 0.0003], ["S", 0.5156, 0.6666, 0.1241], ["Mo", 0.6812, 0.1673, 0.0635], ["S", 0.3477, 0.8337, 0.0009], ["S", 0.3478, 0.8309, 0.1253], ["Mo", 0.8471, 0.4989, 0.063], ["S", 0.5144, 0.1659, 0.0016], ["S", 0.5156, 0.1676, 0.1262], ["Mo", 0.0141, 0.8323, 0.0636], ["S", 0.6804, 0.4981, 0.0007], ["S", 0.6808, 0.4997, 0.1252], ["Mo", 0.0133, 0.3327, 0.0627], ["S", 0.6816, 0.001, 0.001], ["S", 0.6806, 0.9999, 0.1254], ["O", 0.5305, 0.5602, 0.7686], ["O", 0.4446, 0.1457, 0.2876], ["Ta", 0.0677, 0.2408, 0.6602], ["Ta", 0.6308, 0.7527, 0.7959], ["Ta", 0.4543, 0.3086, 0.3153], ["O", 0.2703, 0.5378, 0.5228], ["O", 0.7673, 0.2485, 0.6813], ["O", 0.228, 0.0085, 0.5265], ["O", 0.1046, 0.5792, 0.2398], ["Ta", 0.3276, 0.9487, 0.3057], ["O", 0.1867, 0.1744, 0.6917], ["Ta", 0.5873, 0.8772, 0.3517], ["O", 0.3974, 0.2337, 0.7675], ["O", 0.8101, 0.4011, 0.5625], ["O", 0.946, 0.5519, 0.6467], ["O", 0.4696, 0.7213, 0.3139], ["O", 0.4678, 0.6033, 0.6055], ["O", 0.7183, 0.4333, 0.7224], ["O", 0.9196, 0.7204, 0.8192], ["O", 0.3495, 0.3294, 0.5356], ["O", 0.3611, 0.5789, 0.2225], ["Ta", 0.8283, 0.5747, 0.5909], ["O", 0.8036, 0.8971, 0.8294], ["Ta", 0.2196, 0.065, 0.7436], ["O", 0.9077, 0.9233, 0.2525], ["O", 0.8271, 0.3123, 0.3312], ["Ta", 0.8115, 0.4293, 0.3901], ["Ta", 0.5675, 0.4609, 0.4324], ["O", 0.7521, 0.0543, 0.4035], ["O", 0.9842, 0.0168, 0.3849], ["Ta", 0.7739, 0.28, 0.5046], ["O", 0.2445, 0.7312, 0.7566], ["Ta", 0.5442, 0.4077, 0.7437], ["O", 0.2604, 0.7494, 0.4604], ["O", 0.7087, 0.8121, 0.3942], ["O", 0.1784, 0.9779, 0.2759], ["O", 0.2143, 0.4711, 0.3158], ["O", 0.7361, 0.9925, 0.3042], ["O", 0.6, 0.0058, 0.6027], ["O", 0.6611, 0.4528, 0.8241], ["O", 0.521, 0.5812, 0.4673], ["O", 0.9922, 0.5859, 0.3921], ["Ta", 0.9843, 0.9149, 0.8299], ["O", 0.9844, 0.3327, 0.5159], ["O", 0.5485, 0.8062, 0.5245], ["O", 0.621, 0.3652, 0.3615], ["O", 0.441, 0.4371, 0.3741], ["Ta", 0.4111, 0.8649, 0.7223], ["O", 0.9175, 0.1882, 0.6114], ["O", 0.9828, 0.9384, 0.6019], ["O", 0.9371, 0.7179, 0.5455], ["Ta", 0.0929, 0.7024, 0.8048], ["O", 0.7199, 0.4159, 0.4629], ["O", 0.6123, 0.9902, 0.7119], ["Ta", 0.871, 0.1703, 0.3448], ["O", 0.0356, 0.9583, 0.901], ["Ta", 0.7419, 0.077, 0.6547], ["O", 0.7602, 0.6023, 0.4027], ["O", 0.2118, 0.3265, 0.4526], ["O", 0.57, 0.1689, 0.5147], ["Ta", 0.5342, 0.7987, 0.6024], ["O", 0.0604, 0.1195, 0.5223], ["Ta", 0.0638, 0.0301, 0.3156], ["O", 0.2433, 0.9552, 0.3775], ["O", 0.8443, 0.8806, 0.4848], ["O", 0.632, 0.502, 0.5743], ["O", 0.3474, 0.9943, 0.7184], ["O", 0.754, 0.0887, 0.5077], ["O", 0.3432, 0.8387, 0.2518], ["O", 0.0343, 0.2829, 0.3831], ["O", 0.5209, 0.8425, 0.4308], ["O", 0.3068, 0.5664, 0.4082], ["O", 0.4655, 0.4036, 0.677], ["Ta", 0.8805, 0.8086, 0.4015], ["O", 0.4942, 0.9785, 0.3458], ["Ta", 0.2309, 0.3796, 0.3776], ["Ta", 0.4458, 0.4169, 0.6014], ["O", 0.9582, 0.8126, 0.3355], ["Ta", 0.897, 0.433, 0.7047], ["Ta", 0.0241, 0.9342, 0.5308], ["O", 0.2441, 0.2188, 0.3345], ["O", 0.8063, 0.6808, 0.6464], ["Ta", 0.404, 0.1792, 0.5261], ["Ta", 0.7055, 0.933, 0.4673], ["O", 0.2045, 0.3419, 0.6056], ["O", 0.9033, 0.0563, 0.6912], ["O", 0.9963, 0.1529, 0.2935], ["O", 0.5839, 0.6658, 0.8666], ["O", 0.4461, 0.2319, 0.5977], ["Ta", 0.8805, 0.863, 0.6759], ["O", 0.2299, 0.739, 0.3402], ["Ta", 0.2787, 0.639, 0.2746], ["O", 0.9679, 0.5187, 0.7708], ["O", 0.4915, 0.4197, 0.2605], ["O", 0.0911, 0.0864, 0.7914], ["Ta", 0.1455, 0.3237, 0.5224], ["O", 0.1675, 0.9144, 0.8031], ["O", 0.0313, 0.8236, 0.4482], ["O", 0.0465, 0.9001, 0.7089], ["O", 0.503, 0.8079, 0.7817], ["O", 0.3952, 0.7812, 0.6545], ["O", 0.8396, 0.3041, 0.4318], ["O", 0.1383, 0.6714, 0.8676], ["Ta", 0.383, 0.6613, 0.4705], ["O", 0.7084, 0.8653, 0.6335], ["Ta", 0.1576, 0.7706, 0.4064], ["O", 0.0429, 0.3719, 0.6985], ["O", 0.7533, 0.7908, 0.7343], ["O", 0.4478, 0.2768, 0.457], ["H", 0.0744, 0.6304, 0.2176], ["H", 0.8298, 0.941, 0.2611], ["H", 0.4197, 0.5385, 0.2318], ["H", 0.8713, 0.8231, 0.2513], ["H", 0.76, 0.5259, 0.8199], ["H", 0.4866, 0.6104, 0.8767], ["H", 0.1118, 0.9588, 0.9205], ["H", 0.6263, 0.4922, 0.8509]]}, "structure_after_r2scan": {"lattice_angstrom": [[11.0, 0.0, 0.0], [-5.5, 9.526, 0.0], [0.0, 0.0, 24.992]], "sites_fractional": [["Mo", 0.1824, 0.6198, 0.0642], ["S", 0.8482, 0.2858, 0.002], ["S", 0.8488, 0.2871, 0.1272], ["Mo", 0.3499, 0.9528, 0.065], ["S", 0.0151, 0.6197, 0.0018], ["S", 0.0147, 0.6199, 0.126], ["Mo", 0.1821, 0.1203, 0.0651], ["S", 0.8489, 0.7871, 0.0017], ["S", 0.8481, 0.7854, 0.1269], ["Mo", 0.3484, 0.4529, 0.0646], ["S", 0.0153, 0.1205, 0.0027], ["S", 0.0153, 0.1204, 0.1275], ["Mo", 0.5156, 0.7862, 0.0645], ["S", 0.1819, 0.453, 0.0018], ["S", 0.1811, 0.4527, 0.1268], ["Mo", 0.515, 0.2861, 0.0648], ["S", 0.1839, 0.9535, 0.0033], ["S", 0.1821, 0.9526, 0.1273], ["Mo", 0.6825, 0.6194, 0.0638], ["S", 0.3482, 0.2859, 0.0023], ["S", 0.3486, 0.2868, 0.1275], ["Mo", 0.8489, 0.9532, 0.0648], ["S", 0.5148, 0.6194, 0.0017], ["S", 0.5173, 0.6195, 0.1261], ["Mo", 0.6822, 0.1198, 0.0649], ["S", 0.3494, 0.7866, 0.0019], ["S", 0.349, 0.7857, 0.1269], ["Mo", 0.848, 0.4525, 0.0642], ["S", 0.5158, 0.1197, 0.0024], ["S", 0.5156, 0.1197, 0.1276], ["Mo", 0.0149, 0.7864, 0.0644], ["S", 0.6812, 0.4517, 0.0016], ["S", 0.6821, 0.4534, 0.1269], ["Mo", 0.0151, 0.2867, 0.0646], ["S", 0.6825, 0.9535, 0.0022], ["S", 0.6819, 0.9526, 0.1274], ["O", 0.5417, 0.5778, 0.7644], ["O", 0.4365, 0.1627, 0.2897], ["Ta", 0.0728, 0.2543, 0.6601], ["Ta", 0.6474, 0.7696, 0.795], ["Ta", 0.4474, 0.3285, 0.315], ["O", 0.2652, 0.5474, 0.5233], ["O", 0.7739, 0.2613, 0.679], ["O", 0.2238, 0.0157, 0.5238], ["O", 0.0962, 0.5954, 0.2438], ["Ta", 0.3197, 0.9669, 0.3083], ["O", 0.1928, 0.1864, 0.6889], ["Ta", 0.5812, 0.8968, 0.3522], ["O", 0.4002, 0.2488, 0.7656], ["O", 0.8073, 0.4097, 0.5613], ["O", 0.9484, 0.5618, 0.6442], ["O", 0.466, 0.7421, 0.3135], ["O", 0.4695, 0.615, 0.6038], ["O", 0.7201, 0.4423, 0.7178], ["O", 0.9289, 0.745, 0.8184], ["O", 0.3491, 0.342, 0.5327], ["O", 0.3556, 0.6003, 0.2227], ["Ta", 0.8251, 0.5839, 0.5894], ["O", 0.8153, 0.9212, 0.8292], ["Ta", 0.2275, 0.0789, 0.7419], ["O", 0.8958, 0.9419, 0.2527], ["O", 0.8223, 0.3371, 0.3295], ["Ta", 0.8059, 0.4499, 0.3896], ["Ta", 0.5609, 0.4743, 0.4323], ["O", 0.7461, 0.0697, 0.4043], ["O", 0.9861, 0.0341, 0.3865], ["Ta", 0.7698, 0.2913, 0.5027], ["O", 0.2515, 0.7457, 0.7575], ["Ta", 0.5493, 0.4215, 0.7413], ["O", 0.2578, 0.7655, 0.4643], ["O", 0.7051, 0.8301, 0.3945], ["O", 0.1707, 0.9965, 0.2786], ["O", 0.2115, 0.4915, 0.3171], ["O", 0.7288, 0.0161, 0.3051], ["O", 0.6049, 0.018, 0.6029], ["O", 0.6603, 0.4564, 0.8208], ["O", 0.5151, 0.5952, 0.4674], ["O", 0.9885, 0.6041, 0.3942], ["Ta", 0.9951, 0.9374, 0.8311], ["O", 0.9805, 0.3448, 0.5123], ["O", 0.5476, 0.8195, 0.5249], ["O", 0.6149, 0.3847, 0.361], ["O", 0.4348, 0.4547, 0.3742], ["Ta", 0.4209, 0.8787, 0.7246], ["O", 0.9252, 0.2018, 0.6102], ["O", 0.9826, 0.9468, 0.5997], ["O", 0.931, 0.7268, 0.5436], ["Ta", 0.0962, 0.7191, 0.8036], ["O", 0.7153, 0.4317, 0.4629], ["O", 0.6228, 0.0042, 0.7126], ["Ta", 0.8613, 0.1934, 0.3462], ["O", 0.0567, 0.9876, 0.9008], ["Ta", 0.7477, 0.0886, 0.6541], ["O", 0.7554, 0.6182, 0.4033], ["O", 0.2048, 0.338, 0.4522], ["O", 0.5658, 0.1808, 0.5124], ["Ta", 0.5371, 0.8101, 0.6034], ["O", 0.0589, 0.1303, 0.521], ["Ta", 0.0523, 0.0477, 0.3156], ["O", 0.2372, 0.9695, 0.3803], ["O", 0.8402, 0.8938, 0.4841], ["O", 0.6301, 0.5115, 0.5736], ["O", 0.3594, 0.0089, 0.7191], ["O", 0.7507, 0.1022, 0.5078], ["O", 0.3341, 0.8575, 0.2538], ["O", 0.0271, 0.3001, 0.3839], ["O", 0.5154, 0.857, 0.4312], ["O", 0.3002, 0.5801, 0.4104], ["O", 0.4679, 0.4149, 0.6746], ["Ta", 0.8752, 0.8243, 0.4014], ["O", 0.4881, 0.9979, 0.348], ["Ta", 0.2237, 0.3951, 0.3774], ["Ta", 0.4407, 0.4257, 0.5996], ["O", 0.944, 0.8283, 0.3339], ["Ta", 0.9018, 0.4467, 0.7026], ["Ta", 0.0213, 0.9436, 0.5277], ["O", 0.2376, 0.2378, 0.3346], ["O", 0.8105, 0.692, 0.6461], ["Ta", 0.3986, 0.1885, 0.5233], ["Ta", 0.6994, 0.9452, 0.4673], ["O", 0.2081, 0.3549, 0.6045], ["O", 0.9107, 0.0685, 0.6895], ["O", 0.9876, 0.173, 0.2954], ["O", 0.6189, 0.6673, 0.8627], ["O", 0.4391, 0.2397, 0.5952], ["Ta", 0.8913, 0.8764, 0.6739], ["O", 0.2273, 0.7553, 0.3428], ["Ta", 0.2729, 0.6588, 0.2751], ["O", 0.9669, 0.5383, 0.7688], ["O", 0.4848, 0.439, 0.2601], ["O", 0.0988, 0.102, 0.7882], ["Ta", 0.1401, 0.3337, 0.5218], ["O", 0.176, 0.9314, 0.801], ["O", 0.0265, 0.8389, 0.4486], ["O", 0.0592, 0.9125, 0.7046], ["O", 0.5148, 0.8206, 0.7839], ["O", 0.4021, 0.7928, 0.6572], ["O", 0.828, 0.3152, 0.4286], ["O", 0.1373, 0.685, 0.8664], ["Ta", 0.3782, 0.6752, 0.4722], ["O", 0.7115, 0.8745, 0.6336], ["Ta", 0.1564, 0.7851, 0.409], ["O", 0.0478, 0.3856, 0.6987], ["O", 0.7687, 0.8094, 0.7345], ["O", 0.4426, 0.288, 0.4544], ["H", 0.0479, 0.6186, 0.2171], ["H", 0.8201, 0.9633, 0.2605], ["H", 0.4127, 0.5577, 0.2311], ["H", 0.8565, 0.8412, 0.2518], ["H", 0.7607, 0.4932, 0.8164], ["H", 0.5286, 0.623, 0.8801], ["H", 0.1094, 0.9626, 0.9256], ["H", 0.6508, 0.5253, 0.8435]]}, "definitions": "The barrier for holes is the channel's valence edge less the insulator's, and that for electrons is the insulator's conduction edge less the channel's. By our own rule, the glass's valence edge passes over one filled level for every 20 anions, which in oxides usually puts it 0.2 to 0.7 eV under the highest, and with nitrogen can put it further. Its conduction edge passes over up to as many empty levels that are spread over fewer than ten atoms.", "run_times": ["r²SCAN and HSE06 on the channel in our DFT code, 2 runs (3 to 12 atoms): 8 to 30 s each on 16 vCPUs (AMD EPYC, Intel Xeon).", "melt, quench and vibrations of the glass with PET-MAD, 6 runs (98 atoms): 900 to 1,981 s each on 4 vCPUs (AMD EPYC, Intel Xeon).", "r²SCAN relaxation of the glass in our DFT code, 6 runs (98 atoms): 135 to 507 s each on 16 vCPUs (AMD EPYC, Intel Xeon).", "levels of the glass in our DFT code, once with HSE06 and twice with dielectric-dependent PBE0, 6 runs (98 atoms): 205 to 414 s each on 16 vCPUs (AMD EPYC).", "melt and quench of the film with PET-MAD, 16 runs (117 atoms): 723 to 2,313 s each on 4 vCPUs (AMD EPYC, Intel Xeon).", "relaxation of the sheet on the film with PET-MAD and D3, 16 runs (153 atoms): 274 to 653 s each on 4 vCPUs (AMD EPYC, Intel Xeon).", "r²SCAN+rVV10 relaxation of the stack in our DFT code, 16 runs (153 atoms): 65 to 194 s each on 16 vCPUs (AMD EPYC, Intel Xeon)."]}